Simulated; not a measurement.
{"film": "amorphous In–Sb oxide (In:Sb = 5:1)", "defect": "an oxygen vacancy", "series": "Oxygen vacancies in amorphous In–Sb oxide (In:Sb = 5:1), from site to site", "method": "Plane-wave PAW DFT in our DFT code, at the one k-point (¼, ¼, ¼) and at the film's own fixed lattice. r²SCAN found the structures, with the middle of a smooth cutoff at 330 eV in the searches and then at 540 eV. HSE06, DD-PBE0 and HISS are single points at those structures, at 510 eV. DD-PBE0 has 1/ε∞ = 0.25 of exact exchange, by the film's calculated ε∞, and HISS is a double range-separated hybrid. An even number of electrons was relaxed without spin, and then tested for a lower magnetic state in r²SCAN, but in the hybrids only at saddles with a narrow gap. \"HSE06, relaxed\" is no single point, but has each structure converged again in HSE06. At each charge DFT relaxed starting structures about the site, and for a full shell that stayed there a learned potential proposed more. The lowest form at the site was taken, which needn't be the lowest in the cell. Where hops were searched, it then settled, step by step, into any lower minimum that it reaches with its electrons kept, either over less than 0.2 eV or, if that minimum is no hop away, by a way no higher than its lowest hop. Values are for the settled form unless they say otherwise. A vacancy lies at that O site of the perfect film which is left over when all O are matched to those by the least movement, so it can move while trapped electrons stay on some of the same metals. An ionised one often settles at another site, and its main level then includes that move. Annealing, which wasn't done, would let an ionised one find lower sites and the glass close up further about it, and so raise its levels. Where no other start held two electrons, some moved metals or an O by 1 to 3 Å to make room for them, and how fast such a form arises is unknown. A formation energy has the Fermi level at the conduction edge, counts O from ½O₂ and H from ½H₂ at rest, and has Kumagai and Oba's correction for a charge's images. A level (q/q′) is the Fermi level at which those charges tie. Levels are counted from the same method's conduction edge in the perfect cell, with its atoms at rest, so a negative one is in the gap and a positive one in the band. That edge is at Γ, from a 2×2×2 mesh. Electrons that spread over more than a quarter of the atoms are the band's, and give no value. Atoms' shares and charges, lengths and harmonic wavenumbers are r²SCAN's. A free energy adds the ideal gas and three modes for each atom that comes or goes, and no other change in the film's vibrations or edges. To see whether the glass itself had relaxed, each full shell's form was undone, with any missing O put back in the best of up to 25 holes. A form one hop away wasn't, and may include such a gain. It's the end of one of the lowest few hops, and others may end lower. A metal counts as bonded to O and to H within 2.65 and 2.45 Å for In and 2.55 and 2.25 Å for Sb. A bond to O is broken or made if it passes that by 0.15 Å on both sides. Coordinates are in Å from the O, the vacant site, the H or the middle of two H.", "film's_making": "The film is modelled by 6 cubic and periodic cells of 160 atoms, with no surface and no hydrogen of their own. They're fully oxidised (In at +3, Sb at +5), so no cation dopes them, and they have no carriers. A learned potential cooled each from a melt, at 30 K/ps from 1,900 to 700 K, at no pressure. Its cations began mixed at random, and cells so small can't show whether they would separate. 4 more of this film's cells were dropped for an O–O bond. r²SCAN relaxed the cells to zero pressure, though a cube keeps a shear stress, mostly of 1 to 2 GPa, and aged them: it put a vacancy (neutral, and +2) or a proton at each O, or a hydride beside each metal atom, relaxed, undid that and relaxed again, and kept forms that were over 0.04 eV lower with no O–O or metal–metal bond. A wider search can still find lower ones. A sputtered or ALD film isn't made so, and its structure may differ.", "known_errors": "A random sample of defects was repeated, across some tens of amorphous oxides of In or Sn with various other cations. At the same structures, 34 r²SCAN levels differed in VASP by 0.03 eV, and 70 formation energies by 0.05 (root mean squares; 2 and 4% of the gap). From each method's conduction edge, 136 levels lay on average 0.53 eV higher in r²SCAN than in the RPA with G₀W₀'s edge, and 0.38 higher in HSE06 (20 and 14% of G₀W₀'s gap). DD-PBE0's and HISS's differed from the RPA's by 2 and 4% of it (root mean squares), though their gaps are 19 and 23% wider. None of those was a one-electron level, or that of a hydroxyl's own search. The following tests are of the same methods in amorphous In–Ga–Zn oxides, and not in this film. At 34 sites r²SCAN's search was repeated with twice the effort and another seed. Of their 60 forms, 49 kept their energy within 0.05 eV. Seven came out lower, by up to 0.4 eV (about 30% of r²SCAN's gap), and four higher, by up to 0.75. Forms in five compositions were relaxed again in cells eight times as large, in r²SCAN at the lower cutoff and with no new search. Some bare vacancies then gave their electrons to the band, and fell by 0.4 to 1.5 eV (30% of r²SCAN's gap or more), so the small cell can hold forms that a film wouldn't. They were all three neutral ones whose filled level lay within 0.3 eV of the conduction edge, three of 13 from there to 0.7, and seven of nine at +1 within 0.6, but none of 13 deeper forms. With electrons kept at the defect, 39 levels moved by 0.05 eV (root mean square; 4% of that gap), and 81 formation energies by 0.06, but 20 others, in which more than five atoms move over 0.5 Å, by 0.18 (15%). Where the ionised vacancy barely stays at its site, how far it settles depends on the search. ", "lab_check": "Nothing that this method gives for defects in this film has been checked against measurements. Against six measured amorphous oxides with Sn or Mg, HSE06's gaps were on average 31% too narrow, and HISS's and DD-PBE0's 12 and 15% off (root mean squares). What follows is of the same method in oxides of In, Ga and Zn alone. We found no measured thermodynamic level or formation energy of this defect in an amorphous film, so those and their trends with composition are unchecked. In crystalline ZnO, each method makes the vacancy deep, with no stable +1 charge, as is observed. Its filled level's depth there was 32% (1.0 eV) less than its absorption peak's energy in HSE06, which misses our bar of 0.8 eV, and 9 to 11% less in DD-PBE0 and HISS. With no bar set, 53 neutral vacancies' filled levels in amorphous InGaZnO₄ were compared with the mean optical depths of states in two sorts of transistor, which were put down to vacancies only by comparison with DFT. On average HSE06's were 17 and 31% too shallow, DD-PBE0's 36 and 13% too deep, and HISS's within 15%. HSE06's gap of amorphous InGaZnO₄ is 21% under measured ones, and DD-PBE0's and HISS's are 8 to 9% over.", "cell": {"atoms": "In50 Sb10 O100", "side_Å": 12.76, "film's_density_g/cm³": 6.74}, "site": "cell 4, site 136 (In3Sb), an O that was chosen at random, apart from its cell's others", "that_O_in_the_perfect_film": {"its_metals_(and_how_many_O_each_has)": "Sb at 2.07 Å (6 O), In at 2.24 Å (6 O), In at 2.26 Å (5 O), In at 2.35 Å (6 O)", "Bader_charge_e": -1.32, "electron's_potential_energy_over_the_mean_at_O_eV": -0.46, "atoms_within_3.5_Å_xyz": "O 0.00 0.00 0.00; Sb 0.95 1.02 1.53; In -0.87 -1.60 1.31; In 1.68 -0.92 -1.19; In -2.07 0.83 -0.73; O 2.38 -0.13 0.80; O -0.51 0.61 -2.49; O 0.12 -0.25 2.75; O -2.52 -0.24 1.13; In 0.86 2.20 -1.54; O -0.69 2.06 1.94; O 1.68 2.41 0.38; O -1.21 2.71 -0.80; O -0.65 -3.17 0.00; O -2.69 -1.07 -1.48; O 2.47 0.76 -2.03; In -1.18 -1.39 -2.94; O 0.86 -2.13 -2.62"}, "cell's_gap_eV": {"r²SCAN": 1.25, "HSE06": 2.21, "DD-PBE0": 2.9, "HISS": 3.16, "HSE06, relaxed": 2.2}, "calculated_static_permittivity_in_the_correction": 16.4, "charges": [{"charge": "+2", "starting_structures": "30, of which 3 went to another place or bonding", "film's_change": {"furthest_move": "O by 1.53 Å", "move_over_0.5_Å": "9 O and 3 In", "bonds_broken": "5 In–O", "bonds_made": "9 In–O and 2 Sb–O"}, "atoms_within_3.5_Å_xyz": "O 1.38 -0.58 0.38; In -0.65 -1.67 1.37; O 0.28 0.39 -2.24; Sb 1.22 1.01 1.76; O -2.37 -0.39 1.10; O -0.59 1.93 1.70; O 0.14 -0.24 2.75; In 2.10 -0.75 -1.67; In 0.80 2.39 -1.39; O 1.91 2.27 0.46; O -1.48 2.52 -0.84; In -0.82 -1.57 -2.50; In -2.89 1.10 -0.31; O -2.53 -0.73 -1.73; O -0.63 -3.18 -0.04", "formation_energy_eV": {"r²SCAN": 1.43, "HSE06": 1.58, "DD-PBE0": 2.21, "HISS": 2.83, "HSE06, relaxed": 1.73}, "of_which_the_images'_correction_in_r²SCAN_eV": 0.31}, {"charge": "+1", "starting_structures": "4, of which 4 gave electrons to the conduction band", "no_form": "r²SCAN found none here, and the hybrids weren't tried."}, {"charge": "0", "starting_structures": "40, of which 26 gave electrons to the conduction band", "trapped_electrons": {"of_the_highest_filled_level": "Sb with 5 O has 21% (and gains 0.87 e), In with 6 O has 6% (and gains 0.13 e)", "closest_of_those_metals": "Sb–In at 2.95 Å, against 3.28 in the perfect film"}, "film's_change": {"furthest_move": "In by 1.10 Å", "move_over_0.5_Å": "4 In and 9 O", "bonds_broken": "7 In–O", "bonds_made": "9 In–O"}, "atoms_within_3.5_Å_xyz": "O 1.91 -0.38 0.56; Sb 0.85 1.21 1.41; O 0.30 0.32 -2.23; In -0.85 -1.74 1.51; O -0.02 -0.16 2.57; O -2.50 -0.37 1.17; In 1.04 2.26 -1.35; In 2.19 -0.97 -1.57; In -0.83 -1.50 -2.52; O -2.55 -0.71 -1.65; O -0.66 -3.11 -0.04; O -1.81 2.63 -0.61; O -0.68 2.28 2.22; In -3.07 1.06 -0.31; O 2.30 2.57 0.52", "trapped_electrons'_Kohn–Sham_level_eV": {"r²SCAN": -0.17, "HSE06": -0.62, "DD-PBE0": -1.25, "HISS": -1.08, "HSE06, relaxed": -0.99}, "formation_energy_eV": {"r²SCAN": 3.01, "HSE06": 2.94, "DD-PBE0": 2.97, "HISS": 3.51, "HSE06, relaxed": 2.93}}], "level_(+2/0)_from_the_conduction_edge_eV": {"r²SCAN": 0.79, "HSE06": 0.68, "DD-PBE0": 0.38, "HISS": 0.34, "HSE06, relaxed": 0.6}, "stable_charge_at_the_conduction_edge,_before_any_hop": {"r²SCAN": "+2", "HSE06": "+2", "DD-PBE0": "+2", "HISS": "+2", "HSE06, relaxed": "+2"}, "those_methods_agree_on_it": true, "notes": ["At charge 0, in r²SCAN, the highest filled level lies over the conduction edge or within 0.3 eV of it, so in a larger cell the band may take its electrons.", "At charge 0, r²SCAN's search found a way under 0.2 eV high on which it gives electrons to the conduction band.", "At charge 0, the film doesn't go back once the defect is undone, but in r²SCAN stays 0.06 eV over where it began."], "note_on_the_runs": "A run of rough relaxations has up to four, with the time of all and the steps of the longest.", "run_times": ["rough r²SCAN relaxations of a search, in our DFT code, 37 runs (159 to 160 atoms): 116 to 3,175 s each on 4 vCPUs (AMD EPYC, AMD EPYC 9755, Intel Xeon).", "relaxations with a learned potential, and not DFT, 2 runs (159 atoms): 6 to 8 s each on one shared H100.", "r²SCAN relaxation and single point, in our DFT code, 5 runs (159 to 160 atoms): 135 to 300 s each on 8 vCPUs (AMD EPYC, Intel Xeon).", "single points in HSE06, DD-PBE0, HISS, with the search for lower states, in our DFT code, 3 runs (159 to 160 atoms): 39 to 62 s each on one H100.", "HSE06 relaxation and single point, in our DFT code, 3 runs (159 to 160 atoms): 23 to 24 s each on one H100.", "the molecule O₂ in each method, in our DFT code (2 atoms): 82 s on one H200.", "r²SCAN force constants by finite differences, in our DFT code (160 atoms): 159 s on 8 vCPUs (AMD EPYC).", "single points in r²SCAN, HSE06, DD-PBE0, HISS, with the search for lower states, in our DFT code (160 atoms): 118 s on one H100.", "single points in HSE06, with the search for lower states, in our DFT code (160 atoms): 35 s on one H100."]}